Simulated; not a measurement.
{"formula": "GeSi3", "space_group": "P-4m2", "property": "a dopant's or impurity's charge states, levels and formation energy", "of": {"defect": "Ba on Ge's site"}, "series": ["Guests on Ge's site in GeSi3 (P-4m2)", "Ba on Ge's site in different crystals"], "results": {"r²SCAN": {"method": {"name": "r²SCAN supercell at one k-point, searched from several starting structures in PBEsol, corrected for its size, and set against HSE06's band edges, with the energies of the states that are stable or nearly so from a larger supercell of 96 atoms at four k-points", "program": "VASP 6.6.1 for the supercells and the alignment of the band edges, and our DFT code for the host's permittivities, gap in HSE06 and competing phases, with our own scripts for the search, the relaxations and the size correction", "known_error": "As it's run here, against 16 measured levels of s and p elements on a site (12 in Si or Ge), this method was 0.09 eV off on average, or 7% of the gap (34% at worst), where guessing mid-gap is 31% off. That passed our mark. It gave no value for 2 more. For impurities of all sorts it missed our pass mark in Ge, since it lacked over a fifth of the levels and it often mistook the change from one guest to another: 29 levels were 24% of the gap off on average, and mostly too high. The tests of the method as it's run here weren't blind: the calculation, and our rules for which values count, were refined after results on those cases had been seen, though nothing was fitted to them. Formation energies were checked only for 8 interstitial 3d metals in Si, and were 0.43 eV (16%) from measured ones on average, and mostly too low.", "formation_energies": "They are VASP's, all lowered by 0.02 eV, which is our DFT code's difference from it on single points at a charge of 0, each with its own elements. That is because VASP's PAW files here are lighter."}, "values": {"host_band_gap_in_HSE06_eV": 0.92, "stable_charges": [0, -1], "further_charges_may_be_stable": true, "transition_levels": [{"charges": "0/-1", "above_valence_band_eV": 0.6, "below_conduction_band_eV": 0.33}], "formation_energy_with_fermi_level_at_valence_band_top_eV": {"+2": 5.51, "0": 5.23, "-1": 5.83, "-2": 6.79}, "formation_energy_with_fermi_level_in_mid_gap_eV": 5.23, "growth_for_these_energies": {"favours_the_defect": "most", "chemical_potentials_from_elements_at_0_K_eV": {"Ba": -1.87, "Ge": 0.0}, "in_equilibrium_with": ["the phases into which the crystal would decompose, in its place", "elemental Ge", "solid BaGe₂ from the Materials Project"]}, "unpaired_electrons": {"0": 0, "-1": 1}}, "bader_charges": {"method": "Bader's partition of r²SCAN's density in our DFT code, on VASP's structures and spins, in units of e. They are usually much smaller than formal charges.", "doubt": "For this defect, or for many in silicon, our DFT code warned of the partition, or left some electrons in basins without a nucleus. So all these charges may be far off.", "by_the_cell's_charge": {"0": {"guest": 1.2, "atom_that_it_replaces": -0.37, "nearest_neighbours": [{"element": "Ge", "count": 2, "mean_charge": -0.51, "in_the_perfect_crystal": -0.37}, {"element": "Si", "count": 8, "mean_charge": -0.06, "in_the_perfect_crystal": 0.13}]}, "−1": {"guest": 1.21, "atom_that_it_replaces": -0.37, "nearest_neighbours": [{"element": "Ge", "count": 2, "mean_charge": -0.55, "in_the_perfect_crystal": -0.37}, {"element": "Si", "count": 8, "mean_charge": -0.06, "in_the_perfect_crystal": 0.13}]}}}, "second_code": {"method": "Our DFT code repeated the stable states in r²SCAN as single points on VASP's structures and spins, with its own PAW files and its own energies of the elements. It then searched each for a lower electronic state, with the spin free and the atoms held. The structures, the band edges, any change in a larger supercell and any hydrogen-like estimate are taken from the first calculation, so those aren't checked.", "levels_above_valence_band": {"(0/−1)": {"VASP_eV": 0.6, "dft_eV": 0.59, "difference_as_percent_of_the_gap": -0.4}}, "formation_energy_from_the_elements_in_mid_gap": {"VASP_eV": 3.38, "dft_eV": 3.36, "difference_as_percent": -0.5}, "search_by_charge": {"0": "It found no state more than 0.05 eV lower.", "−1": "It found no state more than 0.05 eV lower."}}, "g0w0": {"method": "Our DFT code ran G₀W₀ from r²SCAN, without spin–orbit coupling, on the host's own cell, with a k-mesh of 4×4×3, and on the defect's closed shells, with the supercell's 48 sites and one k-point. A closed shell's quasiparticle gives the level with the atoms held, and our own code corrects that for the cell's size, taking its charge as a point. VASP's energy of the relaxation that follows is added where an electron leaves, and subtracted where one arrives. A level that takes several electrons at once is the mean of its steps. These levels weren't converged in the cell's size or checked against measurements, and a d or f level can depend strongly on the functional from which G₀W₀ starts.", "host's_gap_eV": 1.05, "levels": {"(0/−1)": {"r²SCAN's_level_as_percent_of_HSE06's_gap": 65, "G₀W₀'s_level_above_its_valence_band_eV": 0.64, "as_percent_of_its_gap": 61, "steps": [{"from_charge": 0, "to_charge": -1, "G₀W₀'s_level_with_the_atoms_held_eV": 0.83, "r²SCAN's_relaxation_energy_eV": 0.06, "change_in_a_larger_supercell_eV": -0.12}]}}}}, "HSE06": {"method": {"name": "HSE06 supercell at one k-point, with the atoms relaxed from where r²SCAN left them after a search in PBEsol, and corrected for its size, with r²SCAN's changes of energy in a larger supercell of 96 atoms at four k-points", "program": "Our DFT code, after the semilocal runs in VASP 6.6.1, with our own scripts for the search, the relaxations and the size correction", "known_error": "As it's run here, against 18 measured levels of s and p elements on a site (13 in Si or Ge), this method was 0.08 eV off on average, or 9% of the gap (36% at worst), and mostly too high, where guessing mid-gap is 32% off. That passed our mark. For impurities of all sorts it missed our pass mark in Ge, since it lacked over a fifth of the levels and it often mistook the change from one guest to another: 30 levels were 24% of the gap off on average, and mostly too high. The tests of the method as it's run here weren't blind: the calculation, and our rules for which values count, were refined after results on those cases had been seen, though nothing was fitted to them."}, "values": {"host_band_gap_eV": 0.91, "stable_charges": [0, -1, -2], "further_charges_may_be_stable": true, "transition_levels": [{"charges": "0/-1", "above_valence_band_eV": 0.54, "below_conduction_band_eV": 0.37}, {"charges": "-1/-2", "above_valence_band_eV": 0.9, "below_conduction_band_eV": 0.01}]}}, "DD-RSH-CAM": {"method": {"name": "DD-RSH-CAM supercell at one k-point, with the atoms relaxed from where r²SCAN left them after a search in PBEsol, and corrected for its size, with r²SCAN's changes of energy in a larger supercell of 96 atoms at four k-points", "program": "Our DFT code, after the semilocal runs in VASP 6.6.1, with our own scripts for the search, the relaxations and the size correction", "known_error": "As it's run here, against 16 measured levels of s and p elements on a site (13 in Si or Ge), this method was 0.10 eV off on average, or 10% of the gap (42% at worst), and mostly too high, where guessing mid-gap is 31% off. That passed our mark. It gave no value for 2 more. For impurities of all sorts it missed our pass mark in Ge, since it lacked over a fifth of the levels and it often mistook the change from one guest to another: 30 levels were 23% of the gap off on average, and mostly too high. The tests of the method as it's run here weren't blind: the calculation, and our rules for which values count, were refined after results on those cases had been seen, though nothing was fitted to them."}, "values": {"host_band_gap_eV": 0.86, "stable_charges": [0, -1, -2], "further_charges_may_be_stable": true, "transition_levels": [{"charges": "0/-1", "above_valence_band_eV": 0.53, "below_conduction_band_eV": 0.34}, {"charges": "-1/-2", "above_valence_band_eV": 0.84, "below_conduction_band_eV": 0.02}]}}}, "formation_energy_from_the_elements_in_mid_gap": {"about": "The guest comes from its element at 0 K, and any atom that it replaces returns to its own, so no compound limits their chemical potentials. The Fermi level is in the middle of HSE06's gap, and each method has its own lowest charge there. The elements have r²SCAN's structures and magnetic orders in each method, but for weak moments and moves worth under 0.05 eV, and any change that r²SCAN found in a larger supercell is added in each. Unless it's noted otherwise, the r²SCAN and rev-vdW-DF2 values are VASP's, shifted by our DFT code's difference from it on single points in r²SCAN. The HSE06 value comes from the same code and supercells as its levels, with no dispersion forces. The rev-vdW-DF2 value comes from single points in VASP on r²SCAN's structures and spins, at each charge within 0.5 eV of the lowest in r²SCAN. HSE06's and rev-vdW-DF2's formation energies haven't been checked against measurements.", "r²SCAN": {"program": "VASP, shifted towards our DFT code", "charge": 0, "energy_eV": 3.36}, "HSE06": {"program": "our DFT code", "charge": 0, "energy_eV": 3.54, "by_charge_with_fermi_level_at_valence_band_top_eV": {"0": 3.54, "−1": 4.08, "−2": 4.98}}, "rev-vdW-DF2": {"program": "VASP, shifted towards our DFT code", "charge": 0, "energy_eV": 2.89}, "agreement": {"on_the_sign": "they agree", "spread_eV": 0.65, "spread_as_percent_of_the_mean_size": 20}}, "explaining_quantities": {"about": "These are for the first supercell, and the charges that came out stable, except those whose energy is only an estimate. Each functional relaxes from the last one's structure, and stops once it's predicted to gain under 8 meV more (16 in r²SCAN, after its first step), so distances may be a few hundredths of an Å off its own minimum, or still the last one's. One k-point can split bonds that should be equal, by as much as 6% for a soft centre in a narrow gap, and so a splitting of that size doesn't show a real distortion. A guest's move off its site may be false too. Orbitals are Kohn–Sham ones at the supercell's one k-point, which misses the band edges, and count from that functional's own valence-band top with no correction for the cell's charge, so they aren't transition levels. The nearest atoms needn't all be bonded.", "host_band_edges_on_r²SCAN's_structure_with_the_mean_potentials_aligned": {"r²SCAN": {"valence_band_top_eV": 0.0, "conduction_band_bottom_eV": 0.57}, "HSE06": {"valence_band_top_eV": -0.23, "conduction_band_bottom_eV": 0.69}}, "host_static_permittivity_in_r²SCAN_principal_values": [12.4, 12.4, 12.4], "r²SCAN": {"moments_and_shares": "within VASP's atomic spheres", "nearest_atoms_of_the_replaced_atom_Å": {"Si": [2.39, 2.39, 2.4, 2.4]}, "by_charge": {"0": {"nearest_atoms_Å": {"Si": [3.04, 3.06, 3.1, 3.13, 3.32, 3.36, 3.59, 3.61], "Ge": [3.3, 3.34]}, "guest_off_its_site_Å": 1.1, "largest_move_of_a_host_atom_Å": 1.19, "the_cell's_moment_μB": 0, "highest_filled_orbital": {"eV": 0.07, "percent_on_the_guest": 6}, "lowest_empty_orbital": {"eV": 0.47, "percent_on_the_guest": 4}}, "-1": {"nearest_atoms_Å": {"Si": [3.1, 3.11, 3.13, 3.15, 3.34, 3.35, 3.63, 3.63], "Ge": [3.31, 3.31]}, "guest_off_its_site_Å": 1.08, "largest_move_of_a_host_atom_Å": 1.24, "the_cell's_moment_μB": 1, "moment_on_the_guest_μB": 0.01, "highest_filled_orbital": {"eV": 0.27, "percent_on_the_guest": 4}, "lowest_empty_orbital": {"eV": 0.62, "percent_on_the_guest": 3}}}}, "HSE06": {"moments_and_shares": "Hirshfeld's and Voronoi's, in our DFT code", "nearest_atoms_of_the_replaced_atom_Å": {"Si": [2.39, 2.39, 2.4, 2.4]}, "by_charge": {"+1": {"is_settled": false, "nearest_atoms_Å": {"Si": [3.13, 3.13, 3.13, 3.14, 3.35, 3.58, 3.64, 3.7], "Ge": [3.24, 3.64]}, "guest_off_its_site_Å": 0.91, "largest_move_of_a_host_atom_Å": 1.19, "the_cell's_moment_μB": 1, "moment_on_the_guest_μB": 0.04, "highest_filled_orbital": {"eV": 0.04, "percent_on_the_guest": 4}, "lowest_empty_orbital": {"eV": 0.67, "percent_on_the_guest": 5}}, "0": {"nearest_atoms_Å": {"Si": [3.01, 3.04, 3.09, 3.11, 3.33, 3.34, 3.59, 3.6], "Ge": [3.29, 3.32]}, "guest_off_its_site_Å": 1.11, "largest_move_of_a_host_atom_Å": 1.15, "the_cell's_moment_μB": 0, "highest_filled_orbital": {"eV": 0.06, "percent_on_the_guest": 7}, "lowest_empty_orbital": {"eV": 0.79, "percent_on_the_guest": 3}}, "-1": {"nearest_atoms_Å": {"Si": [3.07, 3.07, 3.11, 3.14, 3.33, 3.36, 3.63, 3.64], "Ge": [3.29, 3.3]}, "guest_off_its_site_Å": 1.08, "largest_move_of_a_host_atom_Å": 1.22, "the_cell's_moment_μB": 1, "moment_on_the_guest_μB": 0.04, "highest_filled_orbital": {"eV": 0.32, "percent_on_the_guest": 3}, "lowest_empty_orbital": {"eV": 0.92, "percent_on_the_guest": 3}}, "-2": {"nearest_atoms_Å": {"Si": [3.08, 3.09, 3.19, 3.19, 3.33, 3.35, 3.35, 3.37, 3.62, 3.68]}, "guest_off_its_site_Å": 1.06, "largest_move_of_a_host_atom_Å": 1.31, "the_cell's_moment_μB": 0, "highest_filled_orbital": {"eV": 0.31, "percent_on_the_guest": 3}, "lowest_empty_orbital": {"eV": 1.51, "percent_on_the_guest": 2}}}}, "DD-RSH-CAM": {"moments_and_shares": "Hirshfeld's and Voronoi's, in our DFT code", "nearest_atoms_of_the_replaced_atom_Å": {"Si": [2.39, 2.39, 2.4, 2.4]}, "by_charge": {"+1": {"is_settled": false, "nearest_atoms_Å": {"Si": [3.13, 3.14, 3.14, 3.14, 3.32, 3.58, 3.59, 3.66], "Ge": [3.21, 3.55]}, "guest_off_its_site_Å": 0.96, "largest_move_of_a_host_atom_Å": 1.22, "the_cell's_moment_μB": 1, "moment_on_the_guest_μB": 0.04, "highest_filled_orbital": {"eV": 0.03, "percent_on_the_guest": 3}, "lowest_empty_orbital": {"eV": 0.62, "percent_on_the_guest": 4}}, "0": {"nearest_atoms_Å": {"Si": [3.02, 3.04, 3.09, 3.11, 3.32, 3.33, 3.58, 3.58], "Ge": [3.28, 3.31]}, "guest_off_its_site_Å": 1.13, "largest_move_of_a_host_atom_Å": 1.16, "the_cell's_moment_μB": 0, "highest_filled_orbital": {"eV": 0.03, "percent_on_the_guest": 7}, "lowest_empty_orbital": {"eV": 0.79, "percent_on_the_guest": 3}}, "-1": {"nearest_atoms_Å": {"Si": [3.06, 3.07, 3.11, 3.14, 3.32, 3.36, 3.62, 3.63], "Ge": [3.29, 3.29]}, "guest_off_its_site_Å": 1.09, "largest_move_of_a_host_atom_Å": 1.22, "the_cell's_moment_μB": 1, "moment_on_the_guest_μB": 0.04, "highest_filled_orbital": {"eV": 0.3, "percent_on_the_guest": 4}, "lowest_empty_orbital": {"eV": 0.9, "percent_on_the_guest": 3}}, "-2": {"nearest_atoms_Å": {"Si": [3.09, 3.11, 3.19, 3.2, 3.33, 3.35, 3.35, 3.36, 3.6, 3.66]}, "guest_off_its_site_Å": 1.08, "largest_move_of_a_host_atom_Å": 1.33, "the_cell's_moment_μB": 0, "highest_filled_orbital": {"eV": 0.28, "percent_on_the_guest": 4}, "lowest_empty_orbital": {"eV": 1.43, "percent_on_the_guest": 2}}}}}, "structure": {"host": {"relaxed_in": "r²SCAN", "relaxed_by": "our DFT code", "cell": {"a": 3.886, "c": 5.493}, "sites": [["Ge", "1a", 0, 0, 0], ["Si", "1c", 0.5, 0.5, 0.5], ["Si", "2g", 0, 0.5, 0.2549]], "starting_structure": "an ordered model of a disordered alloy, made by putting other elements into a structure from the Materials Project or the Crystallography Open Database and relaxing it with the learned potential PET-OMat"}, "defect_in_r²SCAN": {"supercell_vectors_Å": [[-3.886, -7.771, -5.493], [3.886, -7.771, 5.493], [-7.771, 3.886, 5.493]], "the_16_nearest_atoms_from_the_guest_by_charge_Å": {"0": [["Si", -0.82, -2.0, 2.14], ["Si", 2.09, 0.8, -2.09], ["Si", -2.66, 0.8, -1.38], ["Si", -0.81, 2.63, 1.48], ["Ge", 3.2, 0.8, 0.07], ["Si", 1.21, -1.26, -2.83], ["Ge", -0.81, -3.23, 0.07], ["Si", 1.23, -1.17, 2.9], ["Si", 1.15, -3.12, -1.35], ["Si", 3.09, -1.19, 1.44], ["Si", -2.76, -1.14, -2.7], ["Si", 1.12, 2.81, -2.76], ["Si", 1.13, 2.78, 2.82], ["Si", -2.85, -1.16, 2.85], ["Si", -0.82, -1.2, -4.05], ["Si", -2.73, -3.07, -1.34]], "-1": [["Si", -2.63, 0.79, -1.44], ["Si", -0.78, 2.64, 1.44], ["Si", -0.79, -2.14, 2.14], ["Si", 2.18, 0.79, -2.13], ["Ge", 3.21, 0.79, 0.07], ["Ge", -0.77, -3.22, -0.02], ["Si", 1.24, -1.19, 2.86], ["Si", 1.23, -1.25, -2.86], ["Si", 1.2, -3.12, -1.42], ["Si", 3.12, -1.19, 1.42], ["Si", -2.75, -1.14, -2.76], ["Si", 1.15, 2.79, 2.77], ["Si", -2.79, -1.13, 2.79], ["Si", 1.15, 2.79, -2.78], ["Si", 1.2, 0.83, 4.07], ["Si", -2.71, -3.06, -1.4]]}}}, "notes": {"on all the methods": ["Charges from +2 to −2 were calculated, in a supercell of 48 atoms whose images lie 10.3 Å apart. There, at one mean-value k-point, away from Γ, VASP relaxed 85 defect structures with PBEsol, and then, with r²SCAN, the best at each charge that the defect held. A relaxation stops, often at its first step in the second functional, once it is predicted to gain under 4 meV more in the first or 8 meV in the second (16 after its first step), and that gain is counted. One that runs out of steps may have up to 50 meV left. The size correction (after Kumagai and Oba) uses a static permittivity of 12.4. Of the structures in PBEsol, 60 began from random distortions, at charges of +2, +1, 0, −1 and −2. Where PBEsol left other forms near the best there, the lowest few were relaxed in r²SCAN too. Last, three in PBEsol began from the best structure of a nearby charge. That stage found no clearly lower state that is counted. Since the first supercell's size can decide between close structures, four more of them, at charges of −1 and −2, were relaxed in r²SCAN in a larger one too. No clearly lower state came of that.", "Only the nearest neighbours are listed, so longer bonds may be left out.", "Every value leaves out spin–orbit coupling, which in r²SCAN narrows the host's gap by 0.04 eV (7%).", "The host was relaxed with its symmetry kept. On a coarser k-mesh that both codes took, VASP's gap with the supercell's PAW files differs from our DFT code's in HSE06 by +0.010 eV (+1.1%), and in DD-RSH-CAM by +0.031 eV (+3.5%).", "DD-RSH-CAM's share of exact exchange comes from the electronic permittivity in r²SCAN, and wasn't made self-consistent. Fitted to the screening in the random-phase approximation on r²SCAN's bands, its inverse range is 1.23 Å⁻¹.", "The search can still miss a lower structure. In 91 settled defects of a random sample, twelve further random starting structures at each charge that they held lowered the least energy at some Fermi level by over 0.1 eV in 11, in r²SCAN's first supercell. The median of those falls was 0.4 eV (17% of the gap), and the largest 1.9 eV. Counting unstable charges too, 27 of 424 states fell by over 0.1 eV. This record's values include no such further random structures.", "To scale any error here, 0.1 eV is 11% of this crystal's gap in HSE06. The tests and other runs of ours that the methods' notes cite mostly used earlier builds of the programs."], "on r²SCAN": ["Aligned by the mean electrostatic potential, HSE06's valence-band top lies 0.23 eV below r²SCAN's, and its conduction-band bottom 0.12 eV above r²SCAN's, whose gap is 0.57 eV with the supercell's settings. Unless it is said below, a deep level stays put while those edges move, so its depth changes by that edge's shift.", "With r²SCAN, VASP also relaxed the states that are stable or nearly so in a larger supercell, of 96 atoms whose images lie 13.5 Å apart, and corrected them likewise. That changed their energies by +0.37 eV at +2, +0.39 eV at +1, +0.36 eV at 0, +0.24 eV at −1 and +0.38 eV at −2. In that cell they and the perfect crystal were last relaxed with four k-points in place of one, which by itself changed their energies by up to 0.26 eV, except that a state with a trapped or a widely spread carrier kept one, and takes that change from a state without it. The results include those changes, while the structures and the relaxation that follows a capture are the first cell's. Any other charge takes the change of the nearest one that was repeated. Counting from the valence-band top, the first cell alone gave (0/−1) at 0.72 eV; (−1/−2) at 0.82 eV. A still larger cell might move (0/−1) and the formation energy by up to as much again, either way.", "No positive state was found to be stable in the gap (though the crossing (+2/0) lies only 0.14 eV inside the valence band).", "At a charge of −1, with one unpaired electron and 44% of the atoms' spin on two Si, it has 8 Si at 3.10 to 3.63 Å and 2 Ge at 3.31 Å, where Ge had 4 Si at 2.39 Å, and lies 1.1 Å off the site, and 2 Si atoms have moved 1.2 Å away from the defect's site. At a charge of 0, it has 8 Si at 3.04 to 3.61 Å and 2 Ge at 3.30 to 3.34 Å, where Ge had 4 Si at 2.39 Å, and lies 1.1 Å off the site, and 2 Si atoms have moved 1.1 to 1.2 Å away from the defect's site.", "At a charge of −2 it or the atoms near it can rearrange, but the best such structure that was found misses being stable by 0.04 eV where it comes nearest: it has 10 Si at 3.09 to 3.69 Å, where Ge had 4 Si at 2.39 Å, and lies 1.0 Å off the site, and 2 Si atoms have moved 1.3 Å away from the defect's site.", "These energies put the crystal 8 meV per atom above its competing phases of other formulas, which is within the functional's error, so it is taken as level with them, which narrows the chemical potentials' range or fixes them.", "At a charge of −1 the defect can capture a hole from the valence-band top, which frees 0.60 eV. The atoms then move, by 1.4 amu^½ Å in mass-weighted distance, and give 0.09 eV to phonons, so the emission peaks at 0.51 eV. By the forces that set off that motion, the phonons' mean energy is 29 meV, and so the Huang–Rhys factor is 3.1. That makes the band 0.12 eV wide at half its height in the cold, and 0.17 eV at 300 K. The two states' parabolas cross 0.73 eV up, which is the classical barrier to capture without light. Any error in HSE06's gap passes into these energies. Stiff modes rule the phonons' mean energy, so the Huang–Rhys factor is a lower bound. In our tests of an earlier version of this method in GaN, emission peaks were 0.15 to 0.9 eV too low, or 4 to 26% of its gap.", "These numbers aren't settled, and are only for information. With the Fermi level at the valence-band top, the formation energy came out at 5.52 eV at a charge of +1.", "The supercell's shape and volume were held, and the strain around this Ba reaches its images, so the formation energies may be too high or too low.", "At a charge of +2, where it isn't stable, the last carriers may be the band's own, which only so small a cell holds near the defect.", "The chemical potentials rest on energies at 0 K in r²SCAN, by our DFT code, of the elements, the host and any competing phases, each relaxed within its symmetry and searched for lower magnetic states in small cells. Those phases were picked from lists of known and predicted crystals by earlier calculations and learned potentials' estimates, so one may have been missed. Unmeasured cells that seem to be only the host with a little of the guest weren't counted."], "on HSE06": ["Our DFT code then relaxed the perfect cell and six of the defect's structures in HSE06, on the same lattice. The perfect cell's atoms hardly moved. The valence-band top and the gap of 0.91 eV are HSE06's by our DFT code for the crystal's own cell, whose atoms were relaxed likewise, but on a k-mesh and with its symmetry kept. That narrowed the gap by 0.01 eV.", "A charge of +1 isn't counted, since its last carriers may belong to the host, and stay near the defect only in so small a cell. But it may be a real state of the defect.", "At each structure's end our DFT code searched for a lower electronic state, with the net spin free. The atoms were held in that search, so it can miss a state that is lower only once they have moved. For the states that count it found none more than 0.03 eV lower.", "With r²SCAN, VASP also relaxed the states that are stable or nearly so in a larger supercell, of 96 atoms whose images lie 13.5 Å apart, and corrected them likewise. That changed their energies by +0.37 eV at +2, +0.39 eV at +1, +0.36 eV at 0, +0.24 eV at −1 and +0.38 eV at −2. In that cell they and the perfect crystal were last relaxed with four k-points in place of one, which by itself changed their energies by up to 0.26 eV, except that a state with a trapped or a widely spread carrier kept one, and takes that change from a state without it. HSE06 wasn't run in that cell, and its energies at those charges are given the same changes. A still larger cell might move a level by up to as much again, either way. Any other charge takes the change of the nearest one that was repeated.", "As the Fermi level rises through the gap, the defect's charge seems to go from +1 to 0, then −1, then −2. (+1/0) isn't settled, and came out 0.12 eV above the valence-band top and 0.79 eV below the conduction-band bottom. (0/−1) lies 0.54 eV above the valence-band top and 0.37 eV below the conduction-band bottom. (−1/−2) lies 0.90 eV above the valence-band top and 0.01 eV below the conduction-band bottom.", "Counting from the valence-band top, the study from r²SCAN's energies, in HSE06's gap of 0.92 eV on r²SCAN's structure, has (0/−1) at 0.60 eV.", "At a charge of −2, it has 10 Si at 3.08 to 3.68 Å, where Ge had 4 Si at 2.39 Å, and lies 1.1 Å off the site, and 2 Si atoms have moved 1.3 Å away from the defect's site. At a charge of −1, with one unpaired electron and 35% of the atoms' spin on two Si, it has 8 Si at 3.07 to 3.64 Å and 2 Ge at 3.30 Å, where Ge had 4 Si at 2.39 Å, and lies 1.1 Å off the site, and 2 Si atoms have moved 1.2 Å away from the defect's site. At a charge of 0, it has 8 Si at 3.01 to 3.60 Å and 2 Ge at 3.29 to 3.32 Å, where Ge had 4 Si at 2.39 Å, and lies 1.1 Å off the site, and 2 Si atoms have moved 1.1 Å away from the defect's site. At a charge of +1, with one unpaired electron, it has 8 Si at 3.13 to 3.70 Å and 2 Ge at 3.24 to 3.64 Å, where Ge had 4 Si at 2.39 Å, and lies 0.9 Å off the site, and 2 Si atoms have moved 1.0 to 1.2 Å away from the defect's site.", "The defect's own relaxation in HSE06 gained 0.02 eV at +2, 0.04 eV at +1, 0.02 eV at 0, 0.01 eV at −1 and 0.02 eV at −2.", "At a charge of −1 the defect can capture a hole from the valence-band top, which frees 0.54 eV. The atoms then move, by 1.4 amu^½ Å in mass-weighted distance, and give 0.09 eV to phonons, so the emission peaks at 0.45 eV. By the forces that set off that motion, the phonons' mean energy is 29 meV, and so the Huang–Rhys factor is 3.0. That makes the band 0.12 eV wide at half its height in the cold, and 0.17 eV at 300 K. The two states' parabolas cross 0.59 eV up, which is the classical barrier to capture without light. Any error in HSE06's gap passes into these energies. Stiff modes rule the phonons' mean energy, so the Huang–Rhys factor is a lower bound. This hybrid's light, as it's calculated here, wasn't checked against measurement.", "That near the conduction-band bottom, and at so high a charge, (−1/−2) may not lie in the gap at all, given the error of the correction for the cell's size."], "on DD-RSH-CAM": ["Our DFT code then relaxed the perfect cell and six of the defect's structures in DD-RSH-CAM, on the same lattice. The perfect cell's atoms hardly moved. The valence-band top and the gap of 0.86 eV are DD-RSH-CAM's by our DFT code for the crystal's own cell, whose atoms were relaxed likewise, but on a k-mesh and with its symmetry kept. That narrowed the gap by 0.03 eV. DD-RSH-CAM's share of exact exchange falls from 100% at short range to 8% at long range, which is the inverse of the crystal's electronic permittivity, and is half way between at 0.4 Å.", "A charge of +1 isn't counted, since its last carriers may belong to the host, and stay near the defect only in so small a cell. But it may be a real state of the defect.", "At each structure's end our DFT code searched for a lower electronic state, with the net spin free. The atoms were held in that search, so it can miss a state that is lower only once they have moved. For the states that count it found none more than 0.03 eV lower.", "With r²SCAN, VASP also relaxed the states that are stable or nearly so in a larger supercell, of 96 atoms whose images lie 13.5 Å apart, and corrected them likewise. That changed their energies by +0.37 eV at +2, +0.39 eV at +1, +0.36 eV at 0, +0.24 eV at −1 and +0.38 eV at −2. In that cell they and the perfect crystal were last relaxed with four k-points in place of one, which by itself changed their energies by up to 0.26 eV, except that a state with a trapped or a widely spread carrier kept one, and takes that change from a state without it. DD-RSH-CAM wasn't run in that cell, and its energies at those charges are given the same changes. A still larger cell might move a level by up to as much again, either way. Any other charge takes the change of the nearest one that was repeated.", "As the Fermi level rises through the gap, the defect's charge seems to go from +1 to 0, then −1, then −2. (+1/0) isn't settled, and came out 0.07 eV above the valence-band top and 0.79 eV below the conduction-band bottom. (0/−1) lies 0.53 eV above the valence-band top and 0.34 eV below the conduction-band bottom. (−1/−2) lies 0.84 eV above the valence-band top and 0.02 eV below the conduction-band bottom.", "Counting from the valence-band top, the study from r²SCAN's energies, in HSE06's gap of 0.9 eV, has (0/−1) at 0.60 eV. That puts (0/−1) 0.33 eV below HSE06's conduction-band bottom.", "At a charge of −2, it has 10 Si at 3.09 to 3.66 Å, where Ge had 4 Si at 2.39 Å, and lies 1.1 Å off the site, and 2 Si atoms have moved 1.3 Å away from the defect's site. At a charge of −1, with one unpaired electron and 32% of the atoms' spin on two Si, it has 8 Si at 3.06 to 3.63 Å and 2 Ge at 3.29 Å, where Ge had 4 Si at 2.39 Å, and lies 1.1 Å off the site, and 2 Si atoms have moved 1.2 Å away from the defect's site. At a charge of 0, it has 8 Si at 3.02 to 3.58 Å and 2 Ge at 3.28 to 3.31 Å, where Ge had 4 Si at 2.39 Å, and lies 1.1 Å off the site, and 2 Si atoms have moved 1.1 to 1.2 Å away from the defect's site. At a charge of +1, with one unpaired electron, it has 8 Si at 3.13 to 3.66 Å and 2 Ge at 3.21 to 3.55 Å, where Ge had 4 Si at 2.39 Å, and lies 1.0 Å off the site, and 2 Si atoms have moved 1.0 to 1.2 Å away from the defect's site.", "The defect's own relaxation in DD-RSH-CAM gained 0.02 eV at +2, 0.02 eV at +1, 0.02 eV at 0, 0.01 eV at −1 and 0.02 eV at −2.", "At a charge of −1 the defect can capture a hole from the valence-band top, which frees 0.53 eV. The atoms then move, by 1.4 amu^½ Å in mass-weighted distance, and give 0.08 eV to phonons, so the emission peaks at 0.45 eV. By the forces that set off that motion, the phonons' mean energy is 29 meV, and so the Huang–Rhys factor is 2.8. That makes the band 0.11 eV wide at half its height in the cold, and 0.16 eV at 300 K. The two states' parabolas cross 0.62 eV up, which is the classical barrier to capture without light. Any error in DD-RSH-CAM's gap passes into these energies. Stiff modes rule the phonons' mean energy, so the Huang–Rhys factor is a lower bound. This hybrid's light, as it's calculated here, wasn't checked against measurement.", "That near the conduction-band bottom, and at so high a charge, (−1/−2) may not lie in the gap at all, given the error of the correction for the cell's size."]}, "run_times": ["HSE06 single point, with a search for lower states, in our DFT code, 2 runs (48 atoms): 28 to 65 s each on 8 vCPUs (AMD EPYC).", "HSE06 relaxation, with a search for lower states, in our DFT code, 7 runs (48 atoms): 29 to 480 s each on 8 vCPUs (AMD EPYC, Intel Xeon).", "HSE06 band edges of the host in our DFT code (4 atoms): 4 s on 16 vCPUs (AMD EPYC).", "HSE06 relaxation of the host's own cell in our DFT code (4 atoms): 11 s on 8 vCPUs (Intel Xeon).", "HSE06 band edges of the host in our DFT code (4 atoms): 14 s on 8 vCPUs (Intel Xeon).", "DD-RSH-CAM single point, with a search for lower states, in our DFT code, 2 runs (48 atoms): 68 to 76 s each on 8 vCPUs (AMD EPYC, Intel Xeon).", "DD-RSH-CAM relaxation, with a search for lower states, in our DFT code, 7 runs (48 atoms): 33 to 532 s each on 8 vCPUs (AMD EPYC, Intel Xeon).", "DD-RSH-CAM band edges of the host in our DFT code (4 atoms): 4 s on 16 vCPUs (AMD EPYC).", "DD-RSH-CAM relaxation of the host's own cell in our DFT code (4 atoms): 11 s on 8 vCPUs (AMD EPYC).", "DD-RSH-CAM band edges of the host in our DFT code (4 atoms): 12 s on 8 vCPUs (Intel Xeon).", "HSE06 single point of a reference in our DFT code, 2 runs (1 to 2 atoms): 9 to 16 s each on 8 vCPUs (AMD EPYC).", "r²SCAN single point, with a search for lower states, in our DFT code, 3 runs (48 atoms): 25 to 47 s each on 8 vCPUs (AMD EPYC).", "r²SCAN single point of a reference in our DFT code, 2 runs (1 to 2 atoms): 4 to 6 s each on 8 vCPUs (AMD EPYC, Intel Xeon).", "G₀W₀ of the host in our DFT code (4 atoms): 14 s on 16 vCPUs (Intel Xeon).", "G₀W₀ of a doped supercell in our DFT code (48 atoms): 50 s on 16 vCPUs (AMD EPYC)."]}